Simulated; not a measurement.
{"formula": "Ba2Pr2Co4O11", "space_group": "P2/m", "property": "Bader charges", "method": {"name": "r²SCAN+U (U = 2.3 eV on Co), with Bader's analysis of the density", "program": "our DFT code", "known_error": "In our tests on ten compounds of lanthanides with 4f in the core, our DFT code's charge on the lanthanide was 0.03 to 0.08 e higher than VASP's, and no other element's differed by more."}, "notes": ["Sites are numbered by element in the order of the structure's list, and are given only where an element's atoms differ by 0.05 e or more.", "A Bader charge is not an oxidation state: in a salt it's usually smaller, and in an alloy it also counts how the atoms share the space.", "Our own script averages the atoms' charges, and gives any maximum of the density on a bond between two like atoms of a non-metal or metalloid to those atoms.", "Electrons between the atoms, as in an electride, count as an atom's unless the density has a maximum there.", "The remaining notes are on the crystal's structure and ground state.", "Pr is calculated as trivalent, with its 4f electrons held in the core, so their moment and levels are left out. Its PAW file is pslibrary's, regenerated with an added f projector that was set by agreement with VASP.", "r²SCAN+U can choose the wrong magnetic order, or give one to a crystal that really has none.", "With a U, an order of the d orbitals can distort a crystal far more than it really does."], "caution": "The crystal's structure or ground state is in some doubt; see the notes after the results.", "structure": {"cell": {"a": 7.7, "b": 3.946, "c": 7.895, "beta": 90.15}, "sites": [["Ba", "2m", 0.0002, 0, 0.7514], ["Pr", "2m", 0.4984, 0, 0.7692], ["Co", "2n", 0.2506, 0.5, 0.001], ["Co", "2n", 0.2519, 0.5, 0.4991], ["O", "1b", 0, 0.5, 0], ["O", "1e", 0.5, 0.5, 0], ["O", "1f", 0, 0.5, 0.5], ["O", "2m", 0.2671, 0, 0.9998], ["O", "2m", 0.3002, 0, 0.5009], ["O", "2n", 0.2917, 0.5, 0.7271], ["O", "2n", 0.2965, 0.5, 0.2736]], "relaxed_in": "r²SCAN+U (U = 2.3 eV on Co)", "starting_structure": "a calculated one from the Open Quantum Materials Database"}, "values": {"mean_charges_e": {"Ba": 1.58, "Pr": 2.24, "Co": 1.55, "O": -1.26}, "charges_of_unlike_sites_e": {"Co1": 1.48, "Co2": 1.62, "O1": -1.28, "O2": -1.23, "O3": -1.26, "O4": -1.29, "O5": -1.26, "O6": -1.24, "O7": -1.24}, "mean_basin_volumes_Å3": {"Ba": 21.3, "Pr": 16.0, "Co": 8.3, "O": 12.0}}, "ground_state": {"method": "r²SCAN+U", "program": "our DFT code", "energy_above_hull_meV_per_atom": 15, "magnetic_order_without_4f_moments": "antiferromagnetic"}, "notes_on_the_results": {"notes": ["The remaining notes are on the crystal's structure and ground state.", "The crystal's structure is within 0.1 Å of space group Pmmm.", "The crystal's relaxation began in space group Pmmm with 19 atoms in the primitive cell, and didn't keep that symmetry.", "Another structure of this formula, one from the Materials Project in space group I4/mmm, lies 9 meV per atom below the crystal.", "The crystal comes out as a metal with its U, which suits insulators: a U favours moments, and an order of charges or orbitals that would open a gap can be missed."]}, "run_times": {"this_property": ["Our DFT code, r²SCAN+U single point with Bader charges (38 atoms, 200 k-points, spin-polarised): 37 min on 16 vCPUs (AMD EPYC)."]}}